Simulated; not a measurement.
{"material": "amorphous SiO₂/largely crystalline HfO₂ with an oxide layer of 75% Pb and 25% Sr", "family": "dipole layers between amorphous silica and largely crystalline hafnia", "design": {"dopant": "Pb", "codopant": "Sr", "share": 25}, "added_cations_1e14_per_cm2": {"Pb": 5.44, "Sr": 1.81}, "method": "Learned potentials made this structure. NEP89 quenched the two films, and PET-MAD relaxed them, and then, with every mass set to 25 u, melted the middle of the stack at 5000 K, held it at 3200 K for 4.5 ps, cooled it to 1400 K in 9 ps and then to 100 K, and relaxed it. r²SCAN at 500 eV (PAW, Γ point, dipole correction) then relaxed it for up to 12 steps, towards 0.12 eV/Å. Atoms tagged 0 stayed where the potentials put them, and those tagged 2 moved as one body. The undoped stacks' and crystalline oxides' values were calculated beforehand in the DFT code, with the same PAW files. A threshold shift is the vacuum step of a blank, which is the same stack with a layer of HfO₂, less this stack's.", "check_against_measurements": "This method missed its check: for six elements, differences between mean shifts were 0.32 V off, where 0.25 was allowed and predicting no change gives 0.44. That supports a large change's direction, and not its size. The other quantities are unchecked. No measured shift was compared for Pb. Measured with Sr alone, in other stacks: the most negative of five caps of unknown dose (Kirsch et al., Applied Physics Letters, 2008), whose shifts were 0.25 to 0.6 V in size (Sivasubramani et al., VLSI Symposium 2007).", "limits": "There is no silicon channel, gate metal or fixed charge, and the layer was put at the interface by hand. The potentials have no explicit long-range electrostatics. PET-MAD's energies favour large dipoles more than r²SCAN's do, so it probably exaggerates differences between layers. The slab's free faces can set its gap. The melt's height is fixed by an assumed volume for each oxide, which the added thickness mostly repeats.", "note": "This is one small glass. Its step scatters from glass to glass by 0.6 to 1.2 V, depending on the layer, so only the mean of many is a prediction. A state's shares are as the DFT code divides it among the atoms, and another division would give other shares.", "zero_of_the_shifts": "The blank only adds HfO₂ to HfO₂, which should shift nothing, yet its vacuum step lies 0.26 ± 0.05 V from that of the stack with no layer, for an unknown cause. So the zero of these shifts is unsure by about that much, and those from the blank were mostly more negative than the measured ones.", "threshold_shift_of_all_cells_V": {"mean": -1.01, "standard_error": 0.082, "cells": 128, "mean_from_the_stack_with_no_layer": -0.745}, "r2SCAN": {"vacuum_step_hafnia_less_silica_eV": -2.1, "slab_gap_eV": 2.534, "highest_filled_state_shares": {"O": 0.69, "Si": 0.03, "Hf": 0.0, "Pb": 0.27, "Sr": 0.0}, "lowest_empty_state_shares": {"O": 0.36, "Si": 0.01, "Hf": 0.04, "Pb": 0.59, "Sr": 0.01}, "threshold_shift_V": 0.404, "largest_force_left_eV_per_angstrom": 0.105, "dopants": {"Pb": {"effective_coordination_number": 3.05, "oxygen_bond_angstrom": 2.323, "share_of_its_oxygens_on_Si": 0.47, "share_of_its_oxygens_on_Hf": 0.53}, "Sr": {"effective_coordination_number": 5.49, "oxygen_bond_angstrom": 2.555, "share_of_its_oxygens_on_Si": 0.6, "share_of_its_oxygens_on_Hf": 0.4}}, "Si_O_Si_bridges": 42, "oxygens_on_one_Si": 12, "O_O_bonds": 0}, "structure_from_the_learned_potentials": {"cell_angstrom": [10.5, 10.5, 30.0], "elements": "O O O O O Si Si O O O O O O O Si O O Si O O O Si Si Si Si O O Si O O O Si O Si O O O O O O O Si O O O Si O Si O O Si Si O O Si O Si O O Si Si O O O Si O Si O O Si O Si O O O O Hf Hf O Hf Hf O O O O O O O O Hf O O Hf Hf O Hf O Hf Hf O O O Hf O Hf Hf O Hf O Hf O O O O Hf O Hf Hf O Hf O Hf O Hf O O O O O O O O O O O O O O O Hf Hf Hf O O O Pb O Sr O O O Pb O Pb Pb O O Pb Pb Sr", "tags": "0001000011000001111000010111010011111001001001101011111011010011100111102112122122111112222121222111112112221121221212221112111222121122212121121111111111111111", "positions_angstrom": [[8.595, 2.858, 5.445], [7.49, 2.323, 7.755], [4.572, 2.184, 8.04], [4.933, 6.263, 11.882], [8.938, 7.068, 8.696], [7.246, 3.088, 6.346], [4.482, 1.883, 6.45], [7.182, 4.684, 6.629], [0.25, 9.904, 12.881], [4.977, 0.066, 9.501], [0.291, 10.341, 8.11], [3.583, 8.041, 5.993], [9.866, 8.601, 6.403], [5.073, 6.066, 6.557], [10.054, 2.414, 6.047], [10.367, 4.794, 11.72], [2.253, 6.089, 12.141], [4.965, 1.714, 9.537], [1.989, 1.86, 12.385], [5.875, 2.416, 5.766], [7.478, 7.368, 6.595], [3.532, 6.531, 6.597], [8.811, 2.454, 8.677], [5.473, 7.769, 11.425], [6.568, 6.095, 7.132], [8.909, 3.669, 9.739], [3.617, 2.118, 10.39], [2.563, 3.006, 13.51], [2.935, 6.519, 8.118], [3.425, 4.888, 10.158], [10.207, 0.818, 5.709], [3.209, 9.513, 6.581], [3.636, 4.004, 12.7], [9.885, 8.872, 12.002], [2.5, 10.279, 10.563], [1.181, 3.586, 14.016], [9.038, 1.15, 9.609], [2.65, 5.409, 5.784], [6.499, 6.269, 8.753], [6.235, 2.228, 10.336], [4.184, 0.282, 6.205], [2.167, 3.931, 6.324], [1.054, 5.932, 9.784], [8.343, 9.506, 8.222], [10.048, 2.59, 7.657], [7.67, 6.768, 9.736], [1.491, 9.296, 17.287], [9.527, 10.202, 9.119], [8.107, 5.779, 10.916], [0.786, 3.398, 5.621], [3.627, 5.292, 11.715], [3.076, 1.045, 11.467], [9.759, 9.363, 10.461], [4.205, 8.301, 10.536], [0.802, 6.058, 11.381], [2.064, 4.099, 7.959], [3.708, 9.587, 9.665], [4.21, 0.466, 12.43], [1.741, 9.798, 5.985], [8.859, 4.377, 11.198], [8.673, 8.107, 7.427], [3.147, 9.31, 8.183], [0.219, 7.47, 11.875], [5.844, 8.593, 12.774], [7.226, 9.183, 13.47], [3.262, 2.797, 5.92], [2.335, 5.307, 9.03], [6.831, 7.901, 10.54], [7.451, 0.28, 13.452], [0.9, 8.051, 16.365], [8.479, 8.487, 12.678], [0.245, 10.005, 6.519], [3.984, 2.685, 24.488], [5.201, 2.7, 20.939], [5.103, 4.509, 18.767], [1.543, 2.685, 24.549], [9.109, 0.931, 20.302], [2.692, 4.434, 24.123], [9.192, 7.934, 22.534], [1.116, 9.501, 19.246], [0.104, 6.183, 23.024], [9.233, 9.689, 24.485], [4.818, 6.2, 20.785], [2.212, 4.751, 19.624], [10.269, 7.954, 18.996], [5.182, 8.065, 18.869], [1.588, 2.677, 17.24], [9.232, 2.688, 24.487], [6.791, 2.686, 24.542], [2.691, 0.934, 24.122], [6.472, 0.936, 22.723], [7.777, 4.748, 18.62], [7.938, 4.436, 24.116], [4.005, 4.281, 20.368], [1.542, 9.682, 24.547], [0.105, 2.686, 23.018], [9.195, 0.942, 22.531], [1.123, 2.864, 19.153], [4.213, 0.967, 20.407], [10.38, 9.662, 20.914], [10.305, 4.416, 18.765], [1.707, 7.976, 14.999], [2.691, 7.933, 24.124], [7.708, 7.99, 18.457], [0.906, 6.198, 19.068], [5.354, 6.186, 23.014], [6.468, 4.436, 22.725], [7.939, 7.935, 24.116], [6.415, 6.318, 16.863], [8.02, 7.324, 16.249], [3.944, 0.936, 22.537], [2.888, 2.381, 19.941], [6.792, 6.187, 24.54], [3.985, 9.688, 24.494], [8.896, 7.891, 20.434], [3.943, 7.94, 22.537], [3.958, 8.087, 20.425], [7.941, 0.936, 24.114], [1.22, 0.935, 22.733], [0.107, 9.684, 23.018], [10.271, 6.139, 20.842], [8.864, 4.455, 20.307], [10.358, 2.726, 20.864], [5.354, 2.686, 23.015], [7.94, 2.587, 20.111], [9.803, 8.34, 16.229], [8.044, 0.448, 18.371], [1.218, 4.437, 22.737], [1.544, 6.184, 24.555], [3.987, 6.186, 24.491], [8.982, 2.58, 15.38], [6.792, 9.687, 24.542], [2.219, 7.594, 19.679], [5.275, 9.679, 20.903], [9.189, 4.442, 22.532], [3.94, 4.44, 22.534], [9.233, 6.185, 24.496], [7.687, 6.271, 20.544], [1.22, 7.93, 22.735], [6.572, 9.647, 19.09], [5.353, 9.687, 23.019], [6.336, 6.192, 18.811], [5.28, 0.705, 18.744], [6.47, 7.937, 22.725], [8.289, 3.498, 12.41], [6.705, 2.808, 18.16], [2.843, 9.976, 20.131], [10.011, 1.852, 13.082], [7.869, 9.697, 20.607], [7.233, 8.658, 15.021], [0.258, 0.916, 19.026], [8.893, 0.422, 16.179], [3.466, 2.323, 14.657], [5.962, 1.918, 12.589], [3.066, 1.262, 16.484], [1.07, 6.558, 17.095], [8.766, 5.764, 15.318], [2.328, 8.76, 13.122], [7.47, 4.095, 14.682], [0.234, 4.398, 15.975]]}, "structure_after_r2SCAN": {"cell_angstrom": [10.5, 10.5, 30.0], "elements": "O O O O O Si Si O O O O O O O Si O O Si O O O Si Si Si Si O O Si O O O Si O Si O O O O O O O Si O O O Si O Si O O Si Si O O Si O Si O O Si Si O O O Si O Si O O Si O Si O O O O Hf Hf O Hf Hf O O O O O O O O Hf O O Hf Hf O Hf O Hf Hf O O O Hf O Hf Hf O Hf O Hf O O O O Hf O Hf Hf O Hf O Hf O Hf O O O O O O O O O O O O O O O Hf Hf Hf O O O Pb O Sr O O O Pb O Pb Pb O O Pb Pb Sr", "tags": "0001000011000001111000010111010011111001001001101011111011010011100111102112122122111112222121222111112112221121221212221112111222121122212121121111111111111111", "positions_angstrom": [[8.595, 2.858, 5.445], [7.49, 2.323, 7.755], [4.572, 2.184, 8.04], [4.945, 6.281, 11.863], [8.938, 7.068, 8.696], [7.246, 3.088, 6.346], [4.482, 1.883, 6.45], [7.182, 4.684, 6.629], [0.279, 9.918, 12.858], [4.998, 0.08, 9.499], [0.291, 10.341, 8.11], [3.583, 8.041, 5.993], [9.866, 8.601, 6.403], [5.073, 6.066, 6.557], [10.054, 2.414, 6.047], [10.368, 4.819, 11.716], [2.269, 6.116, 12.118], [4.993, 1.728, 9.53], [1.976, 1.885, 12.341], [5.875, 2.416, 5.766], [7.478, 7.368, 6.595], [3.532, 6.531, 6.597], [8.811, 2.454, 8.677], [5.486, 7.787, 11.399], [6.568, 6.095, 7.132], [8.92, 3.679, 9.731], [3.659, 2.146, 10.397], [2.53, 3.023, 13.464], [2.935, 6.519, 8.118], [3.43, 4.89, 10.151], [10.207, 0.818, 5.709], [3.209, 9.513, 6.581], [3.622, 4.029, 12.694], [9.912, 8.883, 11.991], [2.519, 10.315, 10.539], [1.146, 3.591, 13.974], [9.039, 1.151, 9.61], [2.65, 5.409, 5.784], [6.499, 6.269, 8.753], [6.267, 2.251, 10.317], [4.184, 0.282, 6.205], [2.167, 3.931, 6.324], [1.054, 5.935, 9.776], [8.343, 9.506, 8.222], [10.048, 2.59, 7.657], [7.672, 6.774, 9.73], [1.61, 9.389, 17.228], [9.527, 10.202, 9.119], [8.094, 5.782, 10.914], [0.786, 3.398, 5.621], [3.638, 5.311, 11.7], [3.089, 1.073, 11.453], [9.789, 9.356, 10.446], [4.215, 8.317, 10.517], [0.812, 6.074, 11.371], [2.064, 4.099, 7.959], [3.724, 9.61, 9.651], [4.202, 0.49, 12.434], [1.741, 9.798, 5.985], [8.869, 4.392, 11.186], [8.673, 8.107, 7.427], [3.147, 9.31, 8.183], [0.242, 7.482, 11.871], [5.856, 8.624, 12.739], [7.254, 9.27, 13.36], [3.262, 2.797, 5.92], [2.335, 5.307, 9.03], [6.842, 7.922, 10.514], [7.501, 0.343, 13.136], [1.008, 8.147, 16.291], [8.504, 8.483, 12.656], [0.245, 10.005, 6.519], [4.127, 2.742, 24.391], [5.328, 2.758, 20.846], [5.242, 4.594, 18.638], [1.686, 2.742, 24.452], [9.253, 0.986, 20.234], [2.835, 4.491, 24.026], [9.335, 7.991, 22.437], [1.287, 9.53, 19.202], [0.247, 6.24, 22.927], [9.376, 9.746, 24.387], [4.965, 6.248, 20.702], [2.348, 4.779, 19.542], [10.426, 8.011, 18.929], [5.348, 8.12, 18.778], [1.486, 2.633, 17.103], [9.375, 2.746, 24.39], [6.934, 2.743, 24.444], [2.834, 0.991, 24.025], [6.615, 0.994, 22.626], [7.93, 4.792, 18.503], [8.081, 4.493, 24.018], [4.171, 4.341, 20.238], [1.686, 9.74, 24.45], [0.248, 2.743, 22.921], [9.338, 0.999, 22.434], [1.27, 2.932, 19.05], [4.38, 1.024, 20.287], [10.535, 9.727, 20.832], [10.451, 4.489, 18.672], [1.833, 8.075, 14.945], [2.834, 7.99, 24.027], [7.88, 8.06, 18.358], [1.06, 6.254, 18.989], [5.497, 6.244, 22.917], [6.611, 4.494, 22.627], [8.082, 7.992, 24.019], [6.569, 6.414, 16.734], [8.126, 7.515, 16.107], [4.087, 0.994, 22.44], [3.116, 2.411, 19.609], [6.935, 6.244, 24.443], [4.128, 9.746, 24.397], [9.035, 7.937, 20.342], [4.086, 7.997, 22.44], [4.131, 8.139, 20.328], [8.084, 0.994, 24.017], [1.363, 0.992, 22.636], [0.25, 9.741, 22.92], [10.421, 6.198, 20.753], [9.0, 4.52, 20.196], [10.547, 2.761, 20.759], [5.497, 2.743, 22.918], [8.1, 2.654, 20.052], [9.922, 8.492, 16.165], [8.248, 0.54, 18.33], [1.361, 4.494, 22.64], [1.688, 6.241, 24.458], [4.13, 6.244, 24.394], [8.956, 2.737, 15.514], [6.936, 9.744, 24.445], [2.387, 7.647, 19.581], [5.445, 9.734, 20.803], [9.332, 4.499, 22.435], [4.084, 4.497, 22.437], [9.376, 6.242, 24.398], [7.835, 6.319, 20.439], [1.363, 7.987, 22.638], [6.741, 9.696, 18.99], [5.496, 9.744, 22.921], [6.49, 6.244, 18.656], [5.467, 0.744, 18.644], [6.613, 7.994, 22.628], [8.3, 3.515, 12.403], [6.905, 2.816, 18.004], [3.011, 10.024, 20.071], [9.939, 1.801, 13.073], [8.016, 9.745, 20.529], [7.268, 8.837, 14.94], [0.384, 0.945, 18.921], [9.679, 0.776, 16.542], [3.425, 2.327, 14.613], [5.983, 1.969, 12.551], [3.17, 1.324, 16.461], [1.166, 6.655, 17.027], [8.867, 5.949, 15.188], [2.401, 8.805, 13.021], [7.507, 4.284, 14.626], [0.252, 4.528, 15.892]]}, "run_times": ["melt and quench of 2 cells with the learned potential PET-MAD, 64 runs (160 atoms): 2,044 to 4,398 s each on 4 vCPUs (AMD EPYC, Intel Xeon).", "r²SCAN relaxation, 128 runs (160 atoms): 132 to 1,260 s each on 16 vCPUs (AMD EPYC, Intel Xeon).", "HSE06 single point, 4 runs (160 atoms): 402 to 963 s each on 16 vCPUs (AMD EPYC, Intel Xeon)."]}